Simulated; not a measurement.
{"formula": "SrCu2SbAs", "space_group": "P4/nmm", "property": "electric field gradients and quadrupole couplings", "method": {"name": "r²SCAN", "program": "dft", "known_error": "In our tests on 74 crystals, 83 quadrupole couplings of various elements lay typically 10% from the measured ones, and within 25% four times in five, though small ones can be far off."}, "notes": ["The gradients are for atoms at rest. Vzz is the tensor's principal value of largest size. A coupling is the size of eQVzz/h, for the isotope's tabulated quadrupole moment Q (Stone, IAEA, INDC(NDS)-0833, 2021). A site's number counts its element's sites in the structure's order.", "Spin–orbit coupling is left out, which can move the gradients at and beside Sb. In our tests it moved some heavy elements' by next to nothing, and Bi's in Bi₂Se₃ by over half."], "caution": "Some of these results are doubtful; see the notes after them.", "structure": {"origin_choice": 2, "cell": {"a": 4.46, "c": 10.329}, "sites": [["Sr", "2c", 0.25, 0.25, 0.2615], ["Cu", "2a", 0.75, 0.25, 0], ["Cu", "2c", 0.25, 0.25, 0.609], ["Sb", "2c", 0.25, 0.25, 0.863], ["As", "2b", 0.75, 0.25, 0.5]], "relaxed_in": "r²SCAN", "starting_structure": "a calculated one from the Open Quantum Materials Database"}, "values": {"sites": {"Sr": {"Vzz_1e21_V_per_m2": 0.71, "asymmetry": 0.0, "isotope": "87Sr", "quadrupole_coupling_size_MHz": 5.21, "highest_NQR_line_MHz": 0.868}, "Cu1": {"Vzz_1e21_V_per_m2": -0.2, "asymmetry": 0.0, "Vzz_axis": "along c", "isotope": "63Cu", "quadrupole_coupling_size_MHz": 1.04, "highest_NQR_line_MHz": 0.522}, "Cu2": {"Vzz_1e21_V_per_m2": -1.18, "asymmetry": 0.0, "Vzz_axis": "along c (towards a neighbouring Sb)", "isotope": "63Cu", "quadrupole_coupling_size_MHz": 6.26, "highest_NQR_line_MHz": 3.13}, "Sb": {"Vzz_1e21_V_per_m2": 0.89, "asymmetry": 0.0, "isotope": "121Sb", "quadrupole_coupling_size_MHz": 11.7, "highest_NQR_line_MHz": 3.5}, "As": {"Vzz_1e21_V_per_m2": -18.3, "asymmetry": 0.0, "isotope": "75As", "quadrupole_coupling_size_MHz": 138, "highest_NQR_line_MHz": 68.9}}}, "ground_state": {"method": "r²SCAN", "program": "dft", "energy_above_hull_meV_per_atom": 12, "magnetic_order": "none"}, "notes_on_the_results": {"notes": ["At Cu2, a coarser mesh of k-points changes the gradient by 12%.", "By Löwdin's projections, Cu1's d orbitals hold 9.77 electrons, and dxy + dx²−y² − (dxz + dyz)/2 − dz² is +0.01, with z along the axis of Vzz; Cu2's d orbitals hold 9.70 electrons, and dxy + dx²−y² − (dxz + dyz)/2 − dz² is −0.03, with z along the axis of Vzz. These counts move charge from anions to cations, so they compare only between sites with like neighbours, and to about 0.03 electron. A positive imbalance makes Vzz more positive, but uneven p orbitals, which aren't counted, often outweigh it.", "At Sr, Sb and As, a coarser mesh of k-points may change the gradient by up to a quarter, or by 0.04 × 10²¹ V/m² where it is small."]}, "run_times": {"this_property": ["r²SCAN single point with electric field gradients, 2 runs (10 atoms): 10 s (968 k-points) and 21 s (1,960 k-points) on 16 vCPUs (AMD EPYC).", "r²SCAN single point (10 atoms, 432 k-points): 27 s on 4 vCPUs (AMD EPYC).", "Together these used 10 vCPU-minutes."]}}